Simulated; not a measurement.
{"formula": "SrAg2In2", "space_group": "I4/mmm", "property": "optical response and colour of a metal", "method": {"name": "r²SCAN", "program": "dft", "known_error": "In our tests on 21 metals, its reflectance near 633 nm missed the measured one by 4 percentage points in the median, but by 19 to 28 in copper, TiN and AuAl₂, and in an earlier test by 38 in VN."}, "notes": ["The spectrum is that of independent particles, without local fields or spin–orbit coupling. The free electrons' damping isn't calculated, but taken as 0.1 eV. The transitions between bands are smeared by 0.1 eV, and their lifetimes, which would smooth peaks and dips, are left out.", "A reflectance is a flat surface's at normal incidence, and the colour is that of its mirror reflection in daylight. They and ε are means over polarisations. The film is free-standing and has that mean ε, and the sunlight is AM1.5G. The sphere is far smaller than the wavelength, and a value for a range is a mean over photon energy. The dip is the lowest clear local minimum from 390 to 750 nm, and its place is only rough.", "r²SCAN puts the filled d bands of Ag too high, so any transitions from them begin too low, in a true metal by some tenths of an eV.", "The lowest plasmon is taken as the first energy at which ε₁ rises through zero with an ε₂ under 2, or under 5 if that zero is sharp. The strongest peak of energy loss can lie far higher. Over 8 eV ε₁ often grazes zero, so the plasmon can be many eV wide, and another zero could have counted. Its energy hasn't been tested against measurement."], "caution": "The crystal's structure or ground state is in some doubt; see the notes after the results.", "structure": {"cell": {"a": 4.945, "c": 10.6}, "sites": [["Sr", "2a", 0, 0, 0], ["Ag", "4d", 0, 0.5, 0.25], ["In", "4e", 0, 0, 0.3668]], "relaxed_in": "r²SCAN", "starting_structure": "a calculated one from the Open Quantum Materials Database"}, "values": {"unscreened_plasma_energy_of_free_electrons_eV": 5.19, "least_unscreened_plasma_energy_over_polarisations_eV": 4.98, "polarisation_of_plasmon_and_onset": "along c", "lowest_plasmon_eV": 9.19, "interband_onset_eV": null, "reflectance_percent": {"450 nm": 62, "550 nm": 65, "633 nm": 67, "650 nm": 67}, "permittivity_at_633_nm": {"ε1": -8.8, "ε2": 16}, "dip_in_reflectance": {"wavelength_nm": 570, "reflectance_percent": 63}, "interband_ε2": {"0.5 eV": 44, "0.75 eV": 40, "1 eV": 20, "1.25 eV": 24, "1.5 eV": 22, "2 eV": 16, "3 eV": 7.5, "5 eV": 4.4}, "plasmonic_quality_−ε1/ε2_at_633_nm": 0.53, "colour_CIELAB": {"L*": 85, "a*": -2, "b*": 2, "C*": 3}, "sunlight_absorbed_by_an_opaque_piece_percent": 33, "daylight_through_a_10_nm_film_percent": 28, "width_of_hyperbolic_range_eV": 0.0, "absorption_of_a_small_sphere_in_water_um2_per_um3": {"400 to 700 nm": 24, "700 to 1350 nm": 4.9}, "mean_interband_ε2_from_800_to_2500_nm": 29}, "ground_state": {"method": "r²SCAN", "program": "dft", "energy_above_hull_meV_per_atom": 55, "magnetic_order": "none"}, "notes_on_the_results": {"notes": ["The free electrons' plasma energy is 5.19 eV (5.0 across c and 5.6 along c). The plasmon is given for light polarised along c, where the crystal conducts best. With the transitions between bands, the lowest plasmon lies at 9.19 eV, where that polarisation's ε₁ rises through zero and ε₂, with the free electrons' part, is 1.2.", "For light polarised along c, the ε₂ of the transitions between bands is already over 1 at 0.3 eV, the lowest energy that is looked at, so no onset is given. A clear window, in which it stays under 1 just above the plasmon, is looked for only where the plasmon lies under 5 eV.", "At 633 nm, by axis, ε is −5.5 + 21i across c and −15 + 7.1i along c. Depending on the polarisation, it reflects 60% across c and 82% along c, a contrast of 22 points.", "Between 0.5 and 5 eV, a small sphere of it in water absorbs with its most prominent peak at 3.56 eV, where its cross-section for each volume is 74 μm² per μm³ and ε is −1.8 + 3.1i for the polarisation that absorbs most. By 5 eV that cross-section has risen further, to 97. The sphere's plasmon needs ε₁ near −3.5 and a small ε₂.", "From 1.04 eV to 1.34 eV, ε₁ is negative for one polarisation and positive for another. But to count as hyperbolic it has to be larger in size than ε₂ in both, and no such range is 0.05 eV wide. Within that stretch it comes nearest at 1.12 eV, where ε is 3.3 + 23i across c and −42 + 25i along c.", "The remaining notes are on the crystal's structure and ground state.", "Another structure of this formula, one built by analogy with a form of SrAu₂In₂, in space group Pnma, lies 30 meV per atom below the crystal."]}, "run_times": {"this_property": ["r²SCAN single point with independent-particle optics (5 atoms, 512 k-points, 81 bands, k·p interpolation between the k-points): 94 s on 4 vCPUs (Intel Xeon)."]}}